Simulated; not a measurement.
{"formula": "SrRhIrP2", "space_group": "P3_221", "property": "band gap", "method": {"name": "HSE06, without phonons or spin–orbit coupling, but for the values that name the coupling", "program": "dft", "known_error": "In our tests on 13 compounds of Ru, Rh or Os without moments, to which it gave under 2.3 eV, HSE06's gap was always wider than the measured one, by 0.35 eV on average."}, "notes": ["HSE06's band edges were sought on its k-mesh, at points where the ground state's bands lie at or near their edges, and where its own levels pointed to a narrower gap. So a place that symmetry doesn't fix is usually taken from those bands, and is only rough.", "The change that spin–orbit coupling makes to the gap is from HSE06 made self-consistent with it.", "Coordinates of k are in the reciprocal axes of the conventional cell."], "values": {"band_gap_eV": 0.62, "gap_type": "direct", "valence_top_at": "near k = (0.22, 0, 0.11)", "conduction_bottom_at": "near k = (0.22, 0, 0.11)", "least_direct_gap_eV": 0.62, "band_gap_with_spin_orbit_eV": 0.55, "gap_type_with_spin_orbit": "indirect, but nearly direct", "least_direct_gap_with_spin_orbit_eV": 0.56}, "structure": {"cell": {"a": 6.729, "c": 7.075}, "sites": [["Sr", "3a", 0.4013, 0, "2/3"], ["Rh", "3a", 0.8716, 0, "2/3"], ["Ir", "3b", 0.4855, 0, "1/6"], ["P", "6c", 0.1216, 0.7831, 0.0404]], "relaxed_in": "r²SCAN", "starting_structure": "a calculated one, made by putting other elements into a structure from the Materials Project or the Crystallography Open Database and relaxing it with the learned potential PET-OMat"}, "ground_state": {"method": "r²SCAN", "program": "dft", "energy_above_hull_meV_per_atom": 0, "band_gap_eV": 0.38, "band_gap_with_spin_orbit_eV": 0.32, "magnetic_order": "none"}, "notes_on_the_results": {"notes": ["The coupling changes the ground state's gap by at most a third, and on average narrows its direct gaps by under a third of the least one, so the bands are taken not to be inverted by it."]}, "run_times": {"this_property": ["HSE06 single point with band energies, 2 runs (15 atoms, bands at 4 k-points): 30 s (36 k-points) and 51 s (4×4×4 k-mesh) on 16 vCPUs (AMD EPYC).", "HSE06+SOC single point with band energies (15 atoms, 36 k-points, bands at 4 k-points): 3.2 min on 32 vCPUs (AMD EPYC).", "Together these used 2.1 vCPU-hours."]}}